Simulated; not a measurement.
{"formula": "Sr2CaSn6", "space_group": "C2/m", "property": "Mössbauer parameters", "of": {"nucleus": "119Sn"}, "method": {"name": "r²SCAN", "program": "dft", "known_error": "In our tests its isomer shifts missed 27 measured ones by 0.12 mm/s on average, and its splittings were typically a quarter off, and too large for tin(II)."}, "notes": ["The parameters are for atoms at rest. Velocities are for the γ ray of 23.87 keV. The splitting has the sign of eQVzz, for the excited level's tabulated quadrupole moment Q of −132 mb (Stone, IAEA, INDC(NDS)-0833, 2021). A site's number counts its element's sites in the structure's order.", "The isomer shift is against CaSnO₃ or SnO₂, from the density at the nucleus by a straight line that is fitted to the measured shifts of 27 sites. How well it ranks similar crystals hasn't been tested.", "Spin–orbit coupling is left out, which can move the gradients at and beside Sn. In our tests it moved some heavy elements' by next to nothing, and Bi's in Bi₂Se₃ by over half."], "values": {"sites": {"Sn1": {"isomer_shift_mm_per_s": 2.24, "quadrupole_splitting_mm_per_s": 0.64, "Vzz_1e21_V_per_m2": -7.21, "asymmetry": 0.64, "Vzz_axis": "at 59° to its shortest bond (to Sn)"}, "Sn2": {"isomer_shift_mm_per_s": 2.33, "quadrupole_splitting_mm_per_s": 1.31, "Vzz_1e21_V_per_m2": -14.9, "asymmetry": 0.62, "Vzz_axis": "at 66° to its shortest bond (to Sn)"}}, "mean_isomer_shift_mm_per_s": 2.3}, "structure": {"cell": {"a": 12.6, "b": 6.861, "c": 6.512, "beta": 96.62}, "sites": [["Sr", "4i", 0.3419, 0, 0.1648], ["Ca", "2a", 0, 0, 0], ["Sn", "4i", 0.1745, 0, 0.6811], ["Sn", "8j", 0.1095, 0.2877, 0.3415]], "relaxed_in": "r²SCAN", "starting_structure": "a calculated one from the Alexandria database"}, "ground_state": {"method": "r²SCAN", "program": "dft", "energy_above_hull_meV_per_atom": 123, "magnetic_order": "none"}, "notes_on_the_results": {"notes": ["By Löwdin's projections, Sn1's valence shell holds 1.44 s and 2.71 p electrons, of which the p orbital along the axis of Vzz holds 0.98 electrons, and the two across it 0.86 each on average; Sn2's valence shell holds 1.48 s and 2.71 p electrons, of which the p orbital along the axis of Vzz holds 1.07 electrons, and the two across it 0.82 each on average. These counts move charge from anions to cations, so they compare only between sites with like neighbours, and to about 0.03 electron. In our tests such counts followed large changes of a gradient, but not always those of about 10%. In a few test crystals an s electron was worth about +3.6 mm/s of shift, and a p electron −0.4."]}, "run_times": {"this_property": ["r²SCAN single point with electric field gradients, 2 runs (9 atoms): 25 s (720 k-points) and 40 s (1,440 k-points) on 16 vCPUs (Intel Xeon).", "r²SCAN single point (9 atoms, 336 k-points): 24 s on 16 vCPUs (Intel Xeon).", "Together these used 24 vCPU-minutes."]}}